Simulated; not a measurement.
{"series": "On NiCl₂(10-14), one Ni atom takes one NMe₂ after another", "what_changes": "their number", "about": "These values are gathered from the members' own records, and the series may have further members that aren't given here. A pair of members is compared in the methods that have both. The methods disagree on it if two put it in opposite orders, each by more than any stated margin, and it's otherwise too close to tell if one is within that margin. Signs are counted likewise. A percentage is null where the mean size is within the margin. Agreement between methods doesn't show that they're right.", "quantities": [{"quantity": "the energy to take up the last ligand from its acid, in eV", "methods_and_checks": ["A model of a step in thermal atomic layer etching. Materials and reagents are varied systematically, so this pair needn't be a known or workable etch. Each value is the energy of its equation's right side less the left, so a large positive one is a very unfavourable step. What isn't in square brackets is a gas. Each gas is the one written molecule, though some would condense or form dimers, as those of Al and Ga do strongly. Plane-wave PAW DFT, with no zero-point terms. Learned potentials proposed the structures, r²SCAN+rVV10 converged them, and any other method is a single point on those. RPBE has no dispersion term, so can put a state that dispersion binds, as it does a large adsorbed molecule, far too high. This sort missed our check against the temperatures at which chlorosilanes and TiCl₄ begin to etch fluoride powders, which tests only an order. Over 17 cases, the energy of an atom's whole removal from one flat face in r²SCAN+rVV10 put 28 of 38 like pairs (74%) in the measured order, where the mark was 75% and chance gives 50%. Those cases rest on seven slabs, and no other ligand or sort of surface was tested. With two or more ligands on the atom, one search alone can miss a far lower form. "], "members": [{"member": "1", "note": "[surface] + HNMe₂ → [Ni with 1 NMe₂] + HCl. NMe₂ is dimethylamide. rev-vdW-DF2 is less sure here.", "r²SCAN+rVV10": 0.63, "HSE06-D3(BJ)": 0.73, "rev-vdW-DF2": 0.52, "RPBE": 0.94}, {"member": "2", "note": "[Ni with 1 NMe₂] + HNMe₂ → [Ni with 2 NMe₂] + HCl. NMe₂ is dimethylamide. HSE06-D3(BJ), RPBE and rev-vdW-DF2 are less sure here. Its own record lists a doubt.", "r²SCAN+rVV10": 0.9, "HSE06-D3(BJ)": 0.99, "rev-vdW-DF2": 0.64, "RPBE": 1.27}], "agreement": {"margin": 0.03, "all methods but RPBE": {"on_each_member's_sign": {"agree": 2, "disagree": 0}, "on_each_pair's_order": {"agree": 1, "disagree": 0}}, "all methods": {"on_each_member's_sign": {"agree": 2, "disagree": 0}, "on_each_pair's_order": {"agree": 1, "disagree": 0}}, "HSE06-D3(BJ) against r²SCAN+rVV10": {"on_each_member's_sign": {"agree": 2, "disagree": 0}, "on_each_pair's_order": {"agree": 1, "disagree": 0}, "mean_difference": 0.095, "mean_absolute_difference_as_percent_of_the_mean_size": 12.4, "mean_absolute_difference_in_changes_between_members_as_percent_of_their_mean_size": 3.7}, "rev-vdW-DF2 against r²SCAN+rVV10": {"on_each_member's_sign": {"agree": 2, "disagree": 0}, "on_each_pair's_order": {"agree": 1, "disagree": 0}, "mean_difference": -0.185, "mean_absolute_difference_as_percent_of_the_mean_size": 24.2, "mean_absolute_difference_in_changes_between_members_as_percent_of_their_mean_size": 55.6}, "RPBE against r²SCAN+rVV10": {"on_each_member's_sign": {"agree": 2, "disagree": 0}, "on_each_pair's_order": {"agree": 1, "disagree": 0}, "mean_difference": 0.34, "mean_absolute_difference_as_percent_of_the_mean_size": 44.4, "mean_absolute_difference_in_changes_between_members_as_percent_of_their_mean_size": 22.2}}}, {"quantity": "the energy for the atom to leave with its ligands, in eV", "methods_and_checks": ["A model of a step in thermal atomic layer etching. Materials and reagents are varied systematically, so this pair needn't be a known or workable etch. Each value is the energy of its equation's right side less the left, so a large positive one is a very unfavourable step. What isn't in square brackets is a gas. Each gas is the one written molecule, though some would condense or form dimers, as those of Al and Ga do strongly. Plane-wave PAW DFT, with no zero-point terms. Learned potentials proposed the structures, r²SCAN+rVV10 converged them, and any other method is a single point on those. RPBE has no dispersion term, so can put a state that dispersion binds, as it does a large adsorbed molecule, far too high. This sort missed our check against the temperatures at which chlorosilanes and TiCl₄ begin to etch fluoride powders, which tests only an order. Over 17 cases, the energy of an atom's whole removal from one flat face in r²SCAN+rVV10 put 28 of 38 like pairs (74%) in the measured order, where the mark was 75% and chance gives 50%. Those cases rest on seven slabs, and no other ligand or sort of surface was tested. With two or more ligands on the atom, one search alone can miss a far lower form. "], "members": [{"member": "1", "note": "[Ni with 1 NMe₂] → [vacancy] + NiCl(NMe₂). rev-vdW-DF2 is less sure here.", "r²SCAN+rVV10": 3.46, "HSE06-D3(BJ)": 3.34, "rev-vdW-DF2": 2.77, "RPBE": 1.09}, {"member": "2", "note": "[Ni with 2 NMe₂] → [vacancy] + Ni(NMe₂)₂. The Ni ion's spin changes, on which methods differ much. HSE06-D3(BJ), RPBE and rev-vdW-DF2 are less sure here. Its own record lists a doubt.", "r²SCAN+rVV10": 3.6, "HSE06-D3(BJ)": 3.6, "rev-vdW-DF2": 2.62, "RPBE": 0.58}], "agreement": {"margin": 0.03, "all methods but RPBE": {"on_each_member's_sign": {"agree": 2, "disagree": 0}, "on_each_pair's_order": {"agree": 0, "disagree": 1}}, "all methods": {"on_each_member's_sign": {"agree": 2, "disagree": 0}, "on_each_pair's_order": {"agree": 0, "disagree": 1}}, "HSE06-D3(BJ) against r²SCAN+rVV10": {"on_each_member's_sign": {"agree": 2, "disagree": 0}, "on_each_pair's_order": {"agree": 1, "disagree": 0}, "mean_difference": -0.06, "mean_absolute_difference_as_percent_of_the_mean_size": 1.7, "mean_absolute_difference_in_changes_between_members_as_percent_of_their_mean_size": 85.7}, "rev-vdW-DF2 against r²SCAN+rVV10": {"on_each_member's_sign": {"agree": 2, "disagree": 0}, "on_each_pair's_order": {"agree": 0, "disagree": 1}, "mean_difference": -0.835, "mean_absolute_difference_as_percent_of_the_mean_size": 23.7, "mean_absolute_difference_in_changes_between_members_as_percent_of_their_mean_size": 207.1}, "RPBE against r²SCAN+rVV10": {"on_each_member's_sign": {"agree": 2, "disagree": 0}, "on_each_pair's_order": {"agree": 0, "disagree": 1}, "mean_difference": -2.7, "mean_absolute_difference_as_percent_of_the_mean_size": 76.3, "mean_absolute_difference_in_changes_between_members_as_percent_of_their_mean_size": 464.3}}}, {"quantity": "the energy of the whole removal from this site, in eV", "methods_and_checks": ["A model of a step in thermal atomic layer etching. Materials and reagents are varied systematically, so this pair needn't be a known or workable etch. Each value is the energy of its equation's right side less the left, so a large positive one is a very unfavourable step. What isn't in square brackets is a gas. Each gas is the one written molecule, though some would condense or form dimers, as those of Al and Ga do strongly. Plane-wave PAW DFT, with no zero-point terms. Learned potentials proposed the structures, r²SCAN+rVV10 converged them, and any other method is a single point on those. RPBE has no dispersion term, so can put a state that dispersion binds, as it does a large adsorbed molecule, far too high. This sort missed our check against the temperatures at which chlorosilanes and TiCl₄ begin to etch fluoride powders, which tests only an order. Over 17 cases, the energy of an atom's whole removal from one flat face in r²SCAN+rVV10 put 28 of 38 like pairs (74%) in the measured order, where the mark was 75% and chance gives 50%. Those cases rest on seven slabs, and no other ligand or sort of surface was tested. With two or more ligands on the atom, one search alone can miss a far lower form. "], "members": [{"member": "1", "note": "[surface] + HNMe₂ → [vacancy] + NiCl(NMe₂) + HCl. rev-vdW-DF2 is less sure here.", "r²SCAN+rVV10": 4.09, "HSE06-D3(BJ)": 4.08, "rev-vdW-DF2": 3.29, "RPBE": 2.03, "ωB97M-V": 4.31}, {"member": "2", "note": "[surface] + 2 HNMe₂ → [vacancy] + Ni(NMe₂)₂ + 2 HCl. The Ni ion's spin changes, on which methods differ much. RPBE and rev-vdW-DF2 are less sure here. Its own record lists a doubt.", "r²SCAN+rVV10": 5.13, "HSE06-D3(BJ)": 5.33, "rev-vdW-DF2": 3.77, "RPBE": 2.78, "ωB97M-V": 5.61}], "agreement": {"margin": 0.03, "all methods but RPBE": {"on_each_member's_sign": {"agree": 2, "disagree": 0}, "on_each_pair's_order": {"agree": 1, "disagree": 0}}, "all methods": {"on_each_member's_sign": {"agree": 2, "disagree": 0}, "on_each_pair's_order": {"agree": 1, "disagree": 0}}, "HSE06-D3(BJ) against r²SCAN+rVV10": {"on_each_member's_sign": {"agree": 2, "disagree": 0}, "on_each_pair's_order": {"agree": 1, "disagree": 0}, "mean_difference": 0.095, "mean_absolute_difference_as_percent_of_the_mean_size": 2.3, "mean_absolute_difference_in_changes_between_members_as_percent_of_their_mean_size": 20.2}, "rev-vdW-DF2 against r²SCAN+rVV10": {"on_each_member's_sign": {"agree": 2, "disagree": 0}, "on_each_pair's_order": {"agree": 1, "disagree": 0}, "mean_difference": -1.08, "mean_absolute_difference_as_percent_of_the_mean_size": 23.4, "mean_absolute_difference_in_changes_between_members_as_percent_of_their_mean_size": 53.8}, "ωB97M-V against r²SCAN+rVV10": {"on_each_member's_sign": {"agree": 2, "disagree": 0}, "on_each_pair's_order": {"agree": 1, "disagree": 0}, "mean_difference": 0.35, "mean_absolute_difference_as_percent_of_the_mean_size": 7.6, "mean_absolute_difference_in_changes_between_members_as_percent_of_their_mean_size": 25.0}, "RPBE against r²SCAN+rVV10": {"on_each_member's_sign": {"agree": 2, "disagree": 0}, "on_each_pair's_order": {"agree": 1, "disagree": 0}, "mean_difference": -2.21, "mean_absolute_difference_as_percent_of_the_mean_size": 47.8, "mean_absolute_difference_in_changes_between_members_as_percent_of_their_mean_size": 27.9}}}, {"quantity": "the energy of the whole removal from the bulk crystal, in eV", "methods_and_checks": ["A model of a step in thermal atomic layer etching. Materials and reagents are varied systematically, so this pair needn't be a known or workable etch. Each value is the energy of its equation's right side less the left, so a large positive one is a very unfavourable step. What isn't in square brackets is a gas. Each gas is the one written molecule, though some would condense or form dimers, as those of Al and Ga do strongly. Plane-wave PAW DFT, with no zero-point terms. Learned potentials proposed the structures, r²SCAN+rVV10 converged them, and any other method is a single point on those. RPBE has no dispersion term, so can put a state that dispersion binds, as it does a large adsorbed molecule, far too high. This sort missed our check against the temperatures at which chlorosilanes and TiCl₄ begin to etch fluoride powders, which tests only an order. Over 17 cases, the energy of an atom's whole removal from one flat face in r²SCAN+rVV10 put 28 of 38 like pairs (74%) in the measured order, where the mark was 75% and chance gives 50%. Those cases rest on seven slabs, and no other ligand or sort of surface was tested. With two or more ligands on the atom, one search alone can miss a far lower form. "], "members": [{"member": "1", "note": "[Ni's share of the crystal] + HNMe₂ → NiCl(NMe₂) + HCl.", "r²SCAN+rVV10": 3.28, "HSE06-D3(BJ)": 3.34, "rev-vdW-DF2": 2.58, "RPBE": 1.52, "ωB97M-V": 3.47}, {"member": "2", "note": "[Ni's share of the crystal] + 2 HNMe₂ → Ni(NMe₂)₂ + 2 HCl. The Ni ion's spin changes, on which methods differ much. Its own record lists a doubt.", "r²SCAN+rVV10": 4.32, "HSE06-D3(BJ)": 4.59, "rev-vdW-DF2": 3.05, "RPBE": 2.28, "ωB97M-V": 4.76}], "agreement": {"margin": 0.03, "all methods but RPBE": {"on_each_member's_sign": {"agree": 2, "disagree": 0}, "on_each_pair's_order": {"agree": 1, "disagree": 0}}, "all methods": {"on_each_member's_sign": {"agree": 2, "disagree": 0}, "on_each_pair's_order": {"agree": 1, "disagree": 0}}, "HSE06-D3(BJ) against r²SCAN+rVV10": {"on_each_member's_sign": {"agree": 2, "disagree": 0}, "on_each_pair's_order": {"agree": 1, "disagree": 0}, "mean_difference": 0.165, "mean_absolute_difference_as_percent_of_the_mean_size": 4.3, "mean_absolute_difference_in_changes_between_members_as_percent_of_their_mean_size": 20.2}, "rev-vdW-DF2 against r²SCAN+rVV10": {"on_each_member's_sign": {"agree": 2, "disagree": 0}, "on_each_pair's_order": {"agree": 1, "disagree": 0}, "mean_difference": -0.985, "mean_absolute_difference_as_percent_of_the_mean_size": 25.9, "mean_absolute_difference_in_changes_between_members_as_percent_of_their_mean_size": 54.8}, "ωB97M-V against r²SCAN+rVV10": {"on_each_member's_sign": {"agree": 2, "disagree": 0}, "on_each_pair's_order": {"agree": 1, "disagree": 0}, "mean_difference": 0.315, "mean_absolute_difference_as_percent_of_the_mean_size": 8.3, "mean_absolute_difference_in_changes_between_members_as_percent_of_their_mean_size": 24.0}, "RPBE against r²SCAN+rVV10": {"on_each_member's_sign": {"agree": 2, "disagree": 0}, "on_each_pair's_order": {"agree": 1, "disagree": 0}, "mean_difference": -1.9, "mean_absolute_difference_as_percent_of_the_mean_size": 50.0, "mean_absolute_difference_in_changes_between_members_as_percent_of_their_mean_size": 26.9}}}]}